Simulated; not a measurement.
{"title": "The residual resistivity of amorphous CuAl", "composition, at.%": {"Cu": 50.0, "Al": 50.0}, "the perfect crystal": "CuAl (space group C2/m), C2/m (12)", "series": ["The residual resistivity of amorphous Cu–Al", "The residual resistivity of CuAl (space group C2/m) as it loses its order", "The residual resistivity of amorphous aluminides"], "method": "The Kubo–Greenwood formula, summed by our own script on the levels and velocities of plane-wave PAW DFT in VASP 6.6.1, in r²SCAN, PBEsol and LDA, all on structures that PBEsol relaxed at 400 eV on 2×2×2 k-points. Each method has one self-consistent run on each cell, on 8 other inequivalent k-points, at 400 eV, with a Gaussian smearing of 0.1 eV and the PBE PAW datasets Al and Cu. The runs have no spin, and no moments were tried. A periodic cell conducts perfectly by itself, so each one's conductivity, as a mean over directions, was summed with an added scattering rate η of 0.1 to 0.5 eV (a Lorentzian's half width), and fitted to 1/(ρ + aη) + cη. The result is the cells' mean ρ, and the extrapolation is our own. The atoms are at rest, so it leaves out phonons, as well as grain boundaries, surfaces, spin–orbit coupling and localisation beyond the cell.", "structures found by": "Three glasses of 140 atoms in a cube were quenched on the learned potential PET-MAD-XS, which has no spin, with every mass set to 40 u. Each random packing was held at 2400 K for 4 ps, cooled to 720 K at a fixed volume, in 20 ps, and then further at zero pressure. The learned potential PET-MAD relaxed its atoms, and PBEsol then relaxed those and its volume. That is a far faster quench than any real one, and a deposited film may be less dense, differently ordered, partly crystalline or of several phases.", "our tests": "We haven't tested the size of the glass's cell, or the speed of its quench.", "lab check": "This method missed its lab check on glasses. r²SCAN (or PBEsol, for one with moments) was off by a factor of 1.5 on average, where our limit for passing is 1.35, against the measured resistivities of 14 amorphous alloys of transition metals with Si, Al or N. It was too low for 12 of them, and sevenfold too low for the richest in Si. It also put two of Ti with Si in the wrong order, among three pairs that differ only in composition. All were of two elements, only one had N, and none had Cu, Ru, Rh, Ir, B, C, O or two transition metals.", "results": {"r²SCAN": {"the residual resistivity, in µΩ·cm": 73.6, "the same from each cell alone, µΩ·cm": [68.5, 73.8, 78.6], "the same from η of 0.2 to 0.6 eV, µΩ·cm": 78.2, "states at the Fermi level, per eV and atom": 0.26, "the perfect crystal's states there": 0.17, "energy over the perfect crystal, eV per atom": 0.128}, "PBEsol": {"the residual resistivity, in µΩ·cm": 66.9, "the same from each cell alone, µΩ·cm": [63.6, 65.9, 71.1], "the same from η of 0.2 to 0.6 eV, µΩ·cm": 70.6, "states at the Fermi level, per eV and atom": 0.28, "the perfect crystal's states there": 0.19, "energy over the perfect crystal, eV per atom": 0.118}, "LDA": {"the residual resistivity, in µΩ·cm": 64.5, "the same from each cell alone, µΩ·cm": [61.6, 63.4, 68.5], "the same from η of 0.2 to 0.6 eV, µΩ·cm": 68.1, "states at the Fermi level, per eV and atom": 0.28, "the perfect crystal's states there": 0.19, "energy over the perfect crystal, eV per atom": 0.126}}, "the methods' range, as % of their mean": 13, "each element's rough share of the states at the Fermi level within the atoms' spheres, in r²SCAN, %": {"Cu": 73, "Al": 27}, "the relaxed cells, in PBEsol": {"density, g/cm³": 5.51, "the perfect crystal's density, g/cm³": 5.52, "swelling over the perfect crystal with as many atoms, % by volume (unsure by 0.5 points or more)": 0.1, "shortest and typical distance from an atom of the first element to the nearest of the second, Å": {"Al–Al": [2.55, 2.71], "Al–Cu": [2.35, 2.45], "Cu–Cu": [2.32, 2.47]}}, "the first cell": {"vectors, Å": [[12.403, 0.0, 0.0], [0.0, 12.403, 0.0], [0.0, 0.0, 12.403]], "atoms, Å": [["Al", 5.3, 8.17, 9.47], ["Al", 8.16, 8.12, 0.45], ["Al", 6.2, 2.36, 8.45], ["Al", 10.68, 10.08, 7.33], ["Al", 11.62, 6.35, 1.15], ["Al", 9.19, 2.31, 8.68], ["Al", 12.14, 9.99, 9.96], ["Al", 7.37, 6.15, 3.45], ["Al", 10.33, 8.83, 1.91], ["Al", 2.94, 0.1, 12.02], ["Al", 3.52, 1.67, 6.49], ["Al", 9.13, 12.07, 10.07], ["Al", 11.59, 3.64, 7.41], ["Al", 8.87, 12.11, 4.89], ["Al", 10.92, 4.32, 10.31], ["Al", 11.79, 1.52, 9.1], ["Al", 1.12, 5.94, 4.76], ["Al", 0.8, 1.12, 6.3], ["Al", 11.81, 1.3, 0.55], ["Al", 4.39, 10.12, 7.63], ["Al", 1.48, 11.97, 9.88], ["Al", 6.8, 11.07, 6.41], ["Al", 10.34, 2.11, 3.12], ["Al", 7.16, 4.8, 0.87], ["Al", 11.16, 4.82, 3.28], ["Al", 4.96, 7.29, 7.07], ["Al", 2.09, 2.85, 4.04], ["Al", 9.42, 7.29, 4.79], ["Al", 7.85, 4.08, 10.48], ["Al", 3.3, 1.66, 9.39], ["Al", 7.02, 0.29, 0.51], ["Al", 11.07, 9.65, 4.61], ["Al", 1.59, 6.56, 12.29], ["Al", 8.9, 7.77, 7.43], ["Al", 5.77, 12.31, 3.18], ["Al", 6.58, 8.4, 5.13], ["Al", 6.35, 1.29, 5.86], ["Al", 2.91, 0.11, 3.75], ["Al", 3.6, 9.59, 10.97], ["Al", 9.0, 4.91, 7.86], ["Al", 7.95, 8.62, 10.01], ["Al", 8.71, 2.44, 0.55], ["Al", 11.41, 7.13, 10.82], ["Al", 6.35, 10.89, 9.57], ["Al", 3.5, 7.7, 4.5], ["Al", 10.81, 11.77, 2.84], ["Al", 2.53, 9.65, 2.88], ["Al", 3.66, 6.51, 1.61], ["Al", 2.8, 10.35, 5.5], ["Al", 5.35, 0.97, 10.83], ["Al", 6.61, 6.39, 11.03], ["Al", 6.21, 9.89, 1.63], ["Al", 9.21, 4.32, 5.04], ["Al", 9.4, 5.65, 12.27], ["Al", 1.12, 12.0, 1.87], ["Al", 3.07, 4.72, 10.61], ["Al", 2.76, 7.15, 9.24], ["Al", 6.34, 3.82, 4.61], ["Al", 2.2, 8.12, 6.83], ["Al", 0.78, 3.9, 12.06], ["Al", 10.12, 1.8, 6.05], ["Al", 6.58, 2.4, 2.38], ["Al", 1.0, 5.71, 7.55], ["Al", 1.4, 4.92, 2.1], ["Al", 5.78, 4.68, 7.2], ["Al", 11.79, 7.72, 6.38], ["Al", 1.69, 9.92, 0.37], ["Al", 3.84, 3.41, 1.87], ["Al", 10.04, 9.77, 11.6], ["Al", 1.28, 3.36, 9.05], ["Cu", 2.1, 9.81, 8.75], ["Cu", 5.98, 8.85, 11.67], ["Cu", 5.44, 7.81, 3.05], ["Cu", 5.42, 5.12, 2.56], ["Cu", 11.57, 12.23, 10.89], ["Cu", 1.2, 1.69, 11.02], ["Cu", 8.79, 4.03, 2.57], ["Cu", 11.27, 5.46, 5.74], ["Cu", 7.59, 5.98, 6.05], ["Cu", 11.09, 6.13, 8.33], ["Cu", 4.6, 1.11, 1.31], ["Cu", 1.45, 8.46, 10.83], ["Cu", 1.7, 3.6, 6.46], ["Cu", 11.6, 7.28, 3.64], ["Cu", 6.18, 2.71, 12.38], ["Cu", 7.04, 6.52, 8.51], ["Cu", 8.03, 8.48, 2.95], ["Cu", 1.43, 7.41, 2.34], ["Cu", 5.12, 0.21, 7.86], ["Cu", 2.56, 12.03, 7.54], ["Cu", 4.55, 1.93, 4.0], ["Cu", 3.22, 5.19, 3.72], ["Cu", 7.8, 3.12, 6.68], ["Cu", 0.01, 11.84, 7.95], ["Cu", 4.8, 5.78, 9.22], ["Cu", 3.93, 11.6, 9.72], ["Cu", 12.13, 8.54, 0.22], ["Cu", 10.29, 8.58, 9.25], ["Cu", 10.83, 3.75, 0.72], ["Cu", 8.73, 9.63, 5.65], ["Cu", 3.55, 2.61, 11.89], ["Cu", 3.76, 11.25, 1.63], ["Cu", 3.65, 3.77, 8.12], ["Cu", 5.22, 3.53, 10.26], ["Cu", 4.83, 4.87, 12.37], ["Cu", 5.96, 7.01, 0.89], ["Cu", 7.23, 10.56, 3.88], ["Cu", 12.03, 3.11, 5.0], ["Cu", 9.55, 12.37, 0.14], ["Cu", 0.26, 1.02, 3.81], ["Cu", 8.18, 2.15, 4.39], ["Cu", 1.11, 8.59, 4.58], ["Cu", 9.45, 6.51, 2.25], ["Cu", 8.5, 10.39, 8.26], ["Cu", 4.06, 8.88, 1.0], ["Cu", 5.22, 11.21, 12.0], ["Cu", 7.72, 10.6, 11.72], ["Cu", 5.31, 6.04, 4.95], ["Cu", 7.69, 1.67, 10.63], ["Cu", 0.57, 9.98, 6.54], ["Cu", 0.41, 7.92, 8.66], ["Cu", 11.26, 11.97, 5.6], ["Cu", 8.65, 10.61, 1.69], ["Cu", 9.97, 0.02, 7.72], ["Cu", 0.77, 5.59, 10.05], ["Cu", 4.08, 3.79, 5.55], ["Cu", 4.0, 7.1, 11.47], ["Cu", 0.8, 11.15, 4.29], ["Cu", 6.64, 8.96, 7.61], ["Cu", 0.09, 2.94, 2.38], ["Cu", 7.59, 0.37, 8.24], ["Cu", 4.76, 10.06, 3.84], ["Cu", 9.12, 6.32, 9.94], ["Cu", 3.14, 5.83, 6.37], ["Cu", 0.11, 9.58, 2.49], ["Cu", 4.62, 11.95, 5.51], ["Cu", 10.2, 2.01, 11.02], ["Cu", 1.91, 1.9, 1.15], ["Cu", 8.45, 0.52, 2.53], ["Cu", 11.65, 10.98, 0.64]]}, "run_times": ["melting and quenching, on the learned potential PET-MAD-XS, 3 runs (140 atoms): 973 to 978 s each on 4 vCPUs (AMD EPYC).", "relaxations with the learned potential PET-MAD, and not DFT, 4 runs (140 to 200 atoms): 27 to 36 s each on 4 vCPUs (AMD EPYC, Intel Xeon).", "PBEsol relaxation, in VASP, 4 runs (140 to 200 atoms): 695 to 2,545 s each on 32 vCPUs (AMD EPYC).", "r²SCAN single point with optical matrix elements, in VASP, 6 runs (140 to 200 atoms): 1,114 to 3,136 s each on 32 vCPUs (AMD EPYC, Intel Xeon).", "PBEsol single point with optical matrix elements, in VASP, 6 runs (140 to 200 atoms): 440 to 2,183 s each on 32 vCPUs (AMD EPYC, Intel Xeon).", "LDA single point with optical matrix elements, in VASP, 6 runs (140 to 200 atoms): 480 to 2,407 s each on 32 vCPUs (AMD EPYC, Intel Xeon)."]}